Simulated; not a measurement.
{"formula": "NaAlSe2", "space_group": "I4/mcm", "property": "spin–orbit splittings at the band edges", "method": {"name": "r²SCAN with spin–orbit coupling", "program": "dft", "known_error": "In our tests on 11 semiconductors with no atom heavier than tellurium, r²SCAN's split-off energies were typically 5% under the measured ones (in Carrier and Wei, arXiv:cond-mat/0403409), while its gaps are usually too narrow, and its spin splittings have had only one test against measurement (Sakano et al., arXiv:1205.3005)."}, "notes": ["The bands, and so the gap, were made self-consistent with spin–orbit coupling, with no atom moved.", "The crystal has an inversion, which with time reversal keeps every level twofold, so no band's spins are split.", "Coordinates of k are in the reciprocal axes of the conventional cell.", "The remaining notes are on the crystal's structure and ground state.", "A real form can lie above another if it is made at high pressure or temperature. DFT can also misrank two forms, as r²SCAN puts rutile above anatase, and hcp Co above bcc.", "The gap in r²SCAN is typically 20 to 30% too narrow, by our tests."], "caution": "The crystal's structure or ground state is in some doubt; see the notes after the results.", "structure": {"cell": {"a": 7.64, "c": 6.339}, "sites": [["Na", "4a", 0, 0, 0.25], ["Al", "4b", 0, 0.5, 0.25], ["Se", "8h", 0.1681, 0.6681, 0]], "relaxed_in": "r²SCAN", "starting_structure": "a calculated one from the Materials Project"}, "values": {"r²SCAN_gap_without_the_coupling_eV": 2.99, "r²SCAN_gap_with_the_coupling_eV": 2.98, "valence_top_at": "zone-boundary point k = (1, 0, 0)", "conduction_bottom_at": "Γ", "valence_spin_splitting_meV": 0, "valence_spin_splitting_coefficient_α_eV_Å": 0, "conduction_spin_splitting_meV": 0, "conduction_spin_splitting_coefficient_α_eV_Å": 0}, "ground_state": {"method": "r²SCAN", "program": "dft", "energy_above_hull_meV_per_atom": 24, "magnetic_order": "none"}, "notes_on_the_results": {"notes": ["Without the coupling, neither edge is a threefold level that lies clear of the other bands, so no split-off energy is given.", "The remaining notes are on the crystal's structure and ground state.", "The crystal lies 24 meV per atom above another structure of this formula, one from our own calculations in space group I-42d."]}, "run_times": {"this_property": ["r²SCAN+SOC single point with band energies (8 atoms, 45 k-points, with a search for the band edges over many further k-points): 10 s on 16 vCPUs (AMD EPYC)."]}}